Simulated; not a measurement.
{"formula": "Cr2RhIr", "space_group": "Pmmm", "property": "magnetic ordering temperature, exchange couplings and magnons", "method": {"name": "r²SCAN linear response, with a classical Monte Carlo", "program": "The DFT code and UppASD 6.0.2"}, "notes": ["The spins are turned slightly, with all the electrons free to relax, and the energy is mapped on E = −Σ J e·e over pairs of unit vectors, so a positive J favours parallel spins.", "The Curie–Weiss temperature is much rougher than an ordering temperature, and can have the wrong sign where couplings compete.", "A coupling's neighbours are the number of such pairs that an atom of its first site has, on average.", "The values leave out spin–orbit coupling.", "The remaining notes are on the crystal's structure and ground state.", "r²SCAN can give a metal moments that are too large, or that the real one lacks, and can choose the wrong order.", "r²SCAN's large moments on Cr made several metals' volumes over 5% too large in our tests."], "caution": "Some of these results are doubtful; see the notes after them.", "values": {"neel_temperature_K": 810, "mean_field_temperature_K": 1290, "curie_weiss_temperature_K": -875, "model_keeps_the_order": true, "magnon_bandwidth_meV": null, "mean_spins_with_what_they_induce_μB": {"Cr": 2.57}, "chief_couplings": [{"pair": "Cr–Cr", "distance_Å": 2.72, "neighbours": 4, "spins": "opposed", "J_meV": {"from": -73.7, "to": -53.4}}, {"pair": "Cr–Cr", "distance_Å": 3.69, "neighbours": 2, "spins": "parallel", "J_meV": -24.8}, {"pair": "Cr–Cr", "distance_Å": 3.83, "neighbours": 2, "spins": "parallel", "J_meV": -2.0}, {"pair": "Cr–Cr", "distance_Å": 3.85, "neighbours": 2, "spins": "parallel", "J_meV": -2.1}, {"pair": "Cr–Cr", "distance_Å": 4.58, "neighbours": 2, "spins": "opposed", "J_meV": -13.1}, {"pair": "Cr–Cr", "distance_Å": 4.58, "neighbours": 6, "spins": "opposed", "J_meV": -8.0}, {"pair": "Cr–Cr", "distance_Å": 5.33, "neighbours": 4, "spins": "parallel", "J_meV": 12.3}, {"pair": "Cr–Cr", "distance_Å": 5.33, "neighbours": 4, "spins": "parallel", "J_meV": 8.5}, {"pair": "Cr–Cr", "distance_Å": 5.43, "neighbours": 4, "spins": "parallel", "J_meV": 8.2}, {"pair": "Cr–Cr", "distance_Å": 7.11, "neighbours": 4, "spins": "opposed", "J_meV": 4.9}, {"pair": "Cr–Cr", "distance_Å": 7.11, "neighbours": 12, "spins": "opposed", "J_meV": 3.0}]}, "structure": {"cell": {"a": 2.716, "b": 3.687, "c": 5.435}, "sites": [["Cr", "2q", 0, 0, 0.251], ["Rh", "1f", 0.5, 0.5, 0], ["Ir", "1h", 0.5, 0.5, 0.5]], "relaxed_in": "r²SCAN", "starting_structure": "a calculated one from the Alexandria database"}, "ground_state": {"method": "r²SCAN", "program": "dft", "energy_above_hull_meV_per_atom": null, "magnetic_order": "antiferromagnetic"}, "notes_on_the_results": {"notes": ["In this calculation it is a metal.", "All of one atom's couplings add up to: Cr +333 meV. In such a sum each counts as positive where it favours this order. The model fades them out between 12 and 24 Å, and each sum is of the faded ones, though the chief couplings are given whole. In the model, parallel spins lie 280 meV per spin above this order, with the structure held.", "Cooled in UppASD, the model ends in a spiral or canted state, 0.32 meV per spin below this order. That gain is only 0.2% of the cooled state's energy. In that state the Cr–Cr pairs at 2.72 Å that are opposed in this order have a mean cosine of −0.98, and the Cr–Cr pairs at 7.11 Å that are opposed in this order have a mean cosine of −0.90. That is so near to this order that it counts as the same.", "Couplings that oppose this order cancel 42% of those that favour it. The Monte Carlo's figure is sensitive to errors in that share.", "Since this order isn't stable in the model, it has no magnons.", "The response is on a k-mesh of 1,024 points, with a smearing of 0.1 eV.", "A metal's distant couplings converge slowly. In our test on 142 metals of up to 16 atoms, by the force theorem, a k-mesh 1.5 times as fine, with the couplings faded out by 36 Å, changed the mean-field temperature by a median 1%. It changed those stiffnesses and magnon speeds that we would give as values by a median 3%, and one in ten by over 14%, and it reversed the order's stability against small turns in 9 of the metals.", "The remaining notes are on the crystal's structure and ground state.", "The energy above the hull isn't given, since it didn't pass our checks."]}, "run_times": {"this_property": ["r²SCAN single point (8 atoms, 128 k-points, spin-polarised, light settings): 9 s on 4 vCPUs (Intel Xeon).", "r²SCAN single point with exchange couplings (8 atoms, 1,024 k-points, spin-polarised): 17 min on 8 vCPUs (Intel Xeon).", "UppASD, classical Heisenberg Monte Carlo temperature scan with the model's ground state (4 spins and 4,216 couplings per cell, supercells of some thousands of spins): 29 min on 4 vCPUs (AMD EPYC).", "UppASD, classical Heisenberg Monte Carlo temperature scan with the model's ground state, repeated with runs 16 times as long (4 spins and 4,216 couplings per cell, supercells of some thousands of spins): 59 min on 16 vCPUs (AMD EPYC).", "Together these used 20 vCPU-hours."]}}